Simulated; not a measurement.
{"property": "core-level binding energies and their shifts (XPS)", "surface": "β-Si₃N₄(0001) with 6.0 OH and 6.0 NH per nm²", "species": "MgCp2 (bis(cyclopentadienyl)magnesium), adsorbed whole. Its Mg is bonded to 1 O of the surface.", "structure_from": "r²SCAN+rVV10 in our DFT code relaxed it, after a search with a learned potential. It's the lowest structure found in which the adsorbate stays whole, and its reactions, which may lead lower, weren't searched for. In that functional it lies at -0.62 eV from the clean slab and the free adsorbate.", "series": ["Core levels after adsorption of the compounds MCp2 on β-Si₃N₄(0001) with 6.0 OH and 6.0 NH per nm², changing the central atom M", "Core levels after adsorption of MgCp2 on β-Si₃N₄(0001), changing how the surface is ended"], "slab": "The slab was cut from the bulk crystal, with five atomic planes. Its lowest layers are held at the bulk's places, and their cut bonds are capped with H. Its top was annealed with the learned potential PET-MAD-S 1.6, and r²SCAN+rVV10 then chose among several forms. Here its cell has 45 Si, 60 N, 46 H, 9 O, Mg and 10 C in all, on 1.50 nm², which makes 0.67 of the added species per nm². The crystal's own narrow channels run straight through the slab, to its held back. Its lowest empty level lies at its back. The clean face is metastable, as a rearranged form of a slab of 150 atoms lies about 5.2 eV lower in r²SCAN+rVV10.", "definition": "A binding energy is the energy that takes one electron out of that atom's core shell, with the other electrons relaxed and the nuclei held, as in the main line of an X-ray photoelectron spectrum (XPS). It counts from the clean face's vacuum level, with the substrate's own lines held where they are on the clean face, as spectra are aligned in practice. A measured spectrum counts from the sample's Fermi level, and so lies several eV lower, so it's the distances between the lines here, the substrate's included, that compare with one. A shift is this line less the other, so that a positive one is a higher binding energy. Its initial-state part is the change in the depth of the shell's Kohn–Sham level without a hole, and its final-state part is the rest, which is negative where the hole is better screened. Satellites, multiplets and vibrations are left out.", "method": "Plane-wave PAW DFT in VASP 6.6.1, in r²SCAN, HSE06 and PBEsol, all on that one structure, with a cutoff of 450 eV, real-space projectors, Gaussian smearing of 0.05 eV, the Γ point, and the Coulomb kernel cut off across the vacuum. The PAW files are Si_GW, N_GW, H, O, Mg_GW and C. Each energy is the difference of two self-consistent total energies, with and without the hole (ΔSCF). The hole is spherical and has no spin, and the rest of the core is frozen. The runs have no spin. The electron leaves the slab. Our own classical correction turns the thin slab, with a hole in every cell, into a thick solid with one hole. It treats the hole as a charge in a layered dielectric (after Komsa and Pasquarello, Phys. Rev. Lett. 110, 095505, 2013), whose permittivity is the slab's own answer to a field in r²SCAN. With a hole the bands' fillings are held, with few or no empty bands, so VASP's warnings of too few bands and of their order are expected. The energy is minimised until a step gains under 3 meV, or for at most 16 steps (twice, if those still gain over 30), in PBEsol from the ground state's orbitals, and then in each other functional from the last one's. That aims at the state which grows out of the ground state, though where the hole pulls an empty level down, electrons can drift into it. Charges are Bader's, from critic2, and count the hole's own. They're only a rough guide to a shift, since a hole makes its atom's basin swell, and the border between two atoms of one element moves easily. So a species' gain of Bader electrons overstates what the hole draws from the slab, most of all where its atom is bonded to the surface. A bond here is a distance within about 0.4 Å of the sum of two covalent radii.", "scale": "The calculation gives only differences, so each functional is made to match one measured line of each element, which no shift depends on: Mg 2p3/2 at 49.5 eV from the Fermi level in magnesium (as given by the X-Ray Data Booklet), with HSE06 made to match r²SCAN on MgCp2 gas instead; C 1s at 290.84 eV in CH4 gas (as given by Wang and Chong, 2025); O 1s at 539.9 eV in H2O gas (as given by Ozaki et al., 2016); N 1s at 405.52 eV in NH3 gas (as given by Jana and Herbert, 2023); Si 2p3/2 at 107.1 eV in SiH4 gas (our estimate from the 107.3 eV that Ozaki et al., 2016 give for Si 2p, which we take for the doublet's centre). ", "known_errors": "Our lab check was on OH, water and small molecules on oxides, half of them on TiO₂. r²SCAN missed 14 measured shifts between two lines of one element in one sample by 0.30 eV on average, or 11% of their mean size (HSE06 by 0.31 eV and PBEsol by 0.29 eV), and by 1.1 at most, and had the right sign in 14 of the 14 of 0.2 eV or more. It missed 4 distances between lines of unlike elements by 0.34 eV on average, or 0.16% (HSE06 by 0.26 eV and PBEsol by 0.53 eV), and by 0.5 at most. That met our own marks. It had no case like this one, with such a species on this sort of substrate, so these values' errors may be larger. The scale of Mg is set in a metallic crystal, and carries over to other materials less well. On such scales r²SCAN's binding energies of gases were off from measurements by -0.1 to +0.1 eV for Sn, -1.2 to -0.3 eV for Ti, -1.1 to -0.3 eV for Cr, +0.3 to +0.4 eV for Fe and +0.2 to +0.9 eV for Co (at most 0.3%), and no other element was tested. A distance between such a line and another element's has that error too, and shifts between like compounds should be surer. On the molecules by which we chose the PAW files, r²SCAN's shifts differed on average from those of all-electron PySCF, whose whole core relaxes, by 0.29 eV for Mg (12%; 4 molecules; 0.07 eV in the final-state part alone), 0.05 eV for C (1%; 10 molecules; 0.03 eV in the final-state part alone), 0.03 eV for O (2%; 8 molecules; 0.05 eV in the final-state part alone), 0.04 eV for N (1%; 8 molecules; 0.02 eV in the final-state part alone) and 0.18 eV for Si (7%; 6 molecules; 0.11 eV in the final-state part alone). In tests on a few insulators and semiconductors, a line moved by 0.03 eV on average and 0.16 at most with the holes twice as far apart, at the same coverage (21 holes, in PBEsol); by 0.03 eV on average and 0.10 at most with a thicker slab (9 holes, in PBEsol); by 0.01 eV on average and 0.08 at most with a finer k-mesh (15 holes, in PBEsol); by 0.03 eV on average and 0.13 at most with a cutoff of 600 eV and exact projectors (9 holes, in r²SCAN). Between our thin slabs of one compound, the distance of the substrate's own lines from each other varies by up to about 0.4 eV (0.7 in SrTiO₃). No shift of a surface species from a free molecule was checked against measurements, and such a one also has the error of the face's vacuum level. The lines are for this coverage, and include the field of the species in the other cells. In three PBEsol tests outside metals, a quarter of the coverage moved a line by 0.14 to 0.37 eV, or 14 to 27% of the species' change to the vacuum level. A line also depends on its structure: bonds 0.02 Å shorter moved one molecule's Hf 4f by 0.22 eV.", "substrate": {"about": "Its own lines are of a hole on one atom near the clean slab's middle, which is only 4 Å under its outermost atoms, moved by their initial-state shifts to the mean of that element's atoms there.", "binding_energy_eV": {"Si 2p3/2": {"r²SCAN": 107.09, "HSE06": 107.14, "PBEsol": 106.93}, "N 1s": {"r²SCAN": 402.82, "HSE06": 402.9, "PBEsol": 402.92}}, "standard_deviation_of_those_atoms'_levels_in_r²SCAN_eV": {"Si": 0.03, "N": 0.1}, "electronic_permittivity_in_the_slab's_middle_in_r²SCAN": 4.0, "change_of_the_vacuum_level_from_the_clean_face's_in_r²SCAN_eV": -0.01}, "lines": [{"line": "Mg 2p3/2", "atom": "Mg1", "which_is": "Mg in MgCp2, bonded to 10 C, and to O of the surface", "atoms_like_it_with_itself": 1, "bond_lengths_ang": {"C": "2.35 to 2.51", "surface O": [2.17]}, "height_over_the_clean_face's_outermost_heavy_atom_ang": 2.2, "binding_energy_eV": {"r²SCAN": 56.41, "HSE06": 56.44, "PBEsol": 56.17}, "shifts": [{"from": "free MgCp2's Mg bonded to 10 C", "eV": {"r²SCAN": -0.25, "HSE06": -0.23, "PBEsol": -0.33}, "initial-state_part_in_r²SCAN_eV": 0.46, "final-state_part_in_r²SCAN_eV": -0.71}], "in_r²SCAN": {"bader_charge_without_and_with_the_hole_e": [1.68, 2.15], "species'_gain_of_bader_electrons_with_the_hole": 0.1, "correction_for_the_hole's_images_already_included_eV": 2.49}}, {"line": "C 1s", "atom": "C2", "which_is": "C in MgCp2, bonded to H, 2 C and Mg", "atoms_like_it_with_itself": 10, "bond_lengths_ang": {"H": [1.08], "C": [1.42, 1.42], "Mg": [2.4]}, "height_over_the_clean_face's_outermost_heavy_atom_ang": 2.2, "binding_energy_eV": {"r²SCAN": 288.88, "HSE06": 288.91, "PBEsol": 288.96}, "shifts": [{"from": "free MgCp2's C bonded to H, 2 C and Mg", "eV": {"r²SCAN": -1.09, "HSE06": -1.1, "PBEsol": -1.12}, "initial-state_part_in_r²SCAN_eV": -0.16, "final-state_part_in_r²SCAN_eV": -0.93}], "in_r²SCAN": {"bader_charge_without_and_with_the_hole_e": [-0.15, -1.29], "species'_gain_of_bader_electrons_with_the_hole": 0.07, "range_of_the_like_atoms'_initial-state_shifts_from_this_one_eV": [-0.1, 0.57], "correction_for_the_hole's_images_already_included_eV": 2.52}}, {"line": "O 1s", "atom": "O3", "which_is": "surface O bonded to H and Si, and to Mg of the species", "atoms_like_it_with_itself": 1, "bond_lengths_ang": {"H": [0.99], "Si": [1.66], "species Mg": [2.17]}, "hydrogen_bonds": ["donated to N, 1.81 Å from the H"], "height_over_the_clean_face's_outermost_heavy_atom_ang": 0.0, "binding_energy_eV": {"r²SCAN": 538.04, "HSE06": 538.0, "PBEsol": 537.96}, "in_r²SCAN": {"bader_charge_without_and_with_the_hole_e": [-1.55, -0.94], "correction_for_the_hole's_images_already_included_eV": 2.2}}], "agreement_of_the_functionals": {"shifts_whose_sign_they_agree_on": 2, "shifts_whose_sign_they_disagree_on": 0, "their_mean_span": "0.07 eV, or 10% of the shifts' mean size"}, "clean_face's_top_atoms'_binding_energies_in_r²SCAN_eV": ["O bonded to H and Si, 0.0 Å deep: 537.84"], "structure": {"about": "In Å, with z along the outward normal. The atoms with lines are numbered, and the rest of the species and the slab's nearest atoms follow.", "cell_ang": [[13.158, 0.0, 0.0], [-6.579, 11.395, 0.0], [0.0, 0.0, 24.0]], "atoms": ["Mg1 0.00 0.00 0.00", "C2 2.21 0.94 0.07", "O3 0.11 0.33 -2.14", "C 2.30 -0.45 0.31", "C 1.63 -0.72 1.53", "C 1.13 0.50 2.04", "C 1.47 1.53 1.12", "H 2.82 -1.17 -0.31", "H 1.53 -1.69 2.00", "H 0.57 0.63 2.95", "H 1.25 2.58 1.24", "H 2.67 1.47 -0.75", "C -1.79 -0.93 1.49", "C -2.13 0.40 1.18", "C -2.34 0.48 -0.22", "C -2.14 -0.82 -0.76", "C -1.78 -1.68 0.30", "H -1.55 -1.30 2.48", "H -2.20 1.22 1.88", "H -2.57 1.40 -0.75", "H -2.22 -1.11 -1.80", "H -1.55 -2.73 0.21", "H -0.71 0.82 -2.42", "Si 1.11 0.21 -3.47", "H -4.33 0.51 -1.37", "H -2.58 0.64 -2.90", "H 2.91 1.50 -2.87", "H -0.72 -2.57 -2.67", "H 1.79 3.09 -2.19", "H -2.89 -3.63 -1.50", "H -4.37 -1.71 -2.69", "O 4.32 -0.07 -2.18", "O -2.28 3.71 -2.16", "O -2.23 -3.90 -2.15", "N -2.07 1.28 -3.51", "N 2.14 1.58 -3.53", "N 2.14 -1.15 -3.32", "N 0.16 0.28 -4.92", "O -4.66 0.15 -2.21", "O 2.00 4.04 -2.16", "N -0.21 -2.56 -3.55", "N -2.27 -1.15 -4.85", "Si -2.75 2.87 -3.47", "N -4.52 -2.22 -3.56", "O 1.98 -3.54 -2.15", "H 5.24 0.22 -2.25"]}, "run_times": ["the ground state of a slab in VASP, in PBEsol and then r²SCAN and then HSE06, with its answer to a field (171 atoms): 1,841 s on 16 vCPUs (Intel Xeon).", "a core hole of a slab in VASP, in PBEsol and then r²SCAN and then HSE06, 3 runs (171 atoms): 830 to 1,743 s each on 16 vCPUs (AMD EPYC, Intel Xeon)."]}